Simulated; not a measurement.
{"material": "amorphous HfAl₂O₅", "defect": "P in place of Al", "method": "These results are calculated by density functional theory, in the hybrid HSE06 unless a key names another functional. The film is modelled by 6 periodic cells, with no surface, which were chosen from 8 for a low energy and a wide gap. First the learned potential PET-MAD-S 1.6 quenched them from the melt at about 70 K/ps, with springs to keep hot anions from pairing. r²SCAN then aged each by keeping whichever of over 100 local disturbances lowered it, and r²SCAN+rVV10 relaxed it to zero stress. Plain r²SCAN then relaxed its atoms once more. Each site is a random Al atom of a cell. The film only relaxes about the defect, and isn't melted or annealed with it, so an impurity that was there during growth may be bonded otherwise. Our plane-wave PAW DFT code relaxed each charge at fixed volume and spin, first in r²SCAN (500 eV) from distorted starts and from the neighbouring charges' structures, and then in HSE06 (450 eV) from the best of those, at the k-point (¼, ¼, ¼), with Γ too for the band edges. Spin–orbit coupling and zero-point motion are left out. Charged cells have Kumagai and Oba's correction, and vertical levels that of Gake et al., both in our own code, with the film's dielectric constants from perturbation theory in r²SCAN, at Γ in one to three of its cells.", "known_error": "In our tests, mostly on vacancies, H and main-group guests in oxides and nitrides, a site's thermodynamic level in HSE06 moved by 0.05 eV in VASP at the same structures (root mean square), by 0.2 in a cell four times as large, and by 0.2 with 60% more starts, which moved a mean of six sites by 0.1. Most hardly moved, and a few by 1 eV or more. Those starts moved HSE06's vertical levels by 0.4 eV, and formation energies in both HSE06 and r²SCAN by 0.2, apart from two sites in Si₃N₄. Where we compared them, HSE06's gaps of such cells lay from about 1.5 eV under measured ones (SiO₂ and AlN) to about 1 over (Nb₂O₅), so whether a level near an edge is in a real film's gap isn't settled.", "check_against_measurements": "In HSE06, eleven vertical levels in amorphous oxides were 0.9 eV from measured absorption, photoemission and detrapping energies (root mean square), which misses our bar of 0.6, though an absorption also has the attraction that these leave out. The error in a change was 1.2 eV, against 2.1 for predicting none. HSE06's thermodynamic levels in two silicate glasses failed against redox potentials in melts: under 80% of pairs were in order, and changes were worse than predicting none. A melt compensates each charge and these cells don't, and the errors follow the defect's charge, by about 1 eV for each unit.", "definitions": "A level is the Fermi level at which two relaxed charges are equal in energy, whatever barrier lies between them. A vertical level keeps the atoms of its first charge, and has no attraction between electron and hole. Each method's edges are its own highest filled and lowest empty levels of the same cell with nothing added. They can be tail states, and they and the film's own traps can lie on the miscoordinated atoms that a fast quench leaves. U is the level at which a charge gains an electron less that at which it loses one. It is given only at sites where every carrier is on or beside the defect, and the spin on the P changes in both steps with no bond between anions made or broken, so its mean needn't be the difference of the mean levels. A carrier counts as spread if under about half of it lies in a sphere of 15 atoms' volume. So small a cell can't hold a shallow, hydrogen-like state. A state with no unpaired electron is spin-restricted. Each method has its own state of each charge, which is the lowest that it found, except that one with a spread carrier has to be 0.7 eV lower to count, and one with a carrier trapped elsewhere 0.5 eV. Charges that weren't tried can be lower, as the film itself can trap further carriers. A bond is any contact within 0.45 Å of the covalent radii's sum that no third atom bridges at over 80°. Formation energies have the Fermi level at the method's own valence edge, and exchange atoms with black P and fcc Al. They leave out what the glass itself gained, where undoing the defect shows a gain. If the P held all the change, its formal valence would be the charge plus 3. An atom's spin or share is that in its Voronoi cell.", "charges_tried": ["+2", "+1", "0", "−1"], "site": "1 of 6", "place_angstrom": [6.03, 7.65, 1.26], "bonds_of_the_Al_that_was_there_in_r2scan": "O at 1.74, O at 1.77, O at 1.78, O at 1.80 Å", "the_host_cells_atoms_by_number_of_bonds_in_r2scan": {"Al": {"4": 7, "5": 19, "6": 2}, "Hf": {"5": 1, "6": 4, "7": 8, "8": 1}, "O": {"2": 2, "3": 48, "4": 20}}, "structure_before_relaxing_made_from_the_r2scan_host": {"lattice_angstrom": [[10.701, 0.429, -0.087], [0.432, 10.55, 0.058], [-0.091, 0.06, 11.03]], "positions_angstrom": {"Al1": [8.18, 1.33, 3.96], "Al2": [1.84, 8.14, 5.42], "Al3": [7.5, 6.1, 3.25], "Al4": [4.05, 1.26, 1.24], "Al5": [1.04, 1.0, 4.58], "Al6": [5.02, 3.07, 10.17], "Al7": [5.67, 1.06, 7.17], "Al8": [3.54, 5.79, 11.49], "Al9": [9.41, 4.62, 0.32], "Al10": [4.93, 4.91, 3.36], "Al11": [7.87, 7.43, 9.69], "Al12": [9.04, 1.75, 6.68], "Al13": [6.92, 3.25, 7.72], "Al14": [5.75, 8.58, 8.24], "Al15": [3.57, 0.97, 8.9], "Al16": [7.53, 7.32, 6.59], "Al17": [1.52, 2.68, 6.97], "Al18": [4.56, 9.72, 5.93], "Al19": [3.55, 9.8, 3.42], "Al20": [8.38, 9.15, 2.15], "Al21": [6.75, 5.09, 10.49], "Al22": [5.56, 7.41, 4.66], "Al23": [1.27, 4.99, 5.55], "Al24": [7.17, 3.0, 2.05], "Al25": [10.53, 2.21, 2.16], "Al26": [9.54, 9.46, 4.95], "Al27": [5.02, 1.67, 4.08], "Hf28": [1.59, 10.29, 7.63], "Hf29": [3.28, 8.94, -0.15], "Hf30": [6.68, 10.73, 10.71], "Hf31": [8.6, 4.65, 5.59], "Hf32": [10.26, 10.85, 10.45], "Hf33": [10.01, 4.77, 8.39], "Hf34": [0.98, 8.99, 2.26], "Hf35": [10.34, 6.63, 2.71], "Hf36": [1.98, 3.88, 2.41], "Hf37": [4.54, 4.37, 6.23], "Hf38": [2.85, 7.07, 8.22], "Hf39": [10.35, 7.93, 7.48], "Hf40": [1.39, 2.87, 10.62], "Hf41": [0.49, 6.99, 10.68], "O42": [7.77, 4.12, 0.75], "O43": [2.21, -0.12, 9.38], "O44": [5.91, 6.91, 2.87], "O45": [2.28, 8.47, 3.8], "O46": [3.92, 5.57, 7.66], "O47": [8.78, 2.19, 2.43], "O48": [4.36, 7.45, 0.81], "O49": [1.09, 3.23, 8.57], "O50": [11.25, 6.41, 8.71], "O51": [6.91, 9.18, 9.52], "O52": [6.84, 9.27, 1.28], "O53": [7.34, 1.5, 7.35], "O54": [7.25, 6.62, 4.98], "O55": [9.96, 6.26, 0.68], "O56": [0.4, 1.39, 6.24], "O57": [4.9, 4.82, 10.82], "O58": [1.22, 8.4, 8.51], "O59": [2.63, 2.28, 1.32], "O60": [0.47, 9.01, 6.15], "O61": [5.11, 2.75, 7.21], "O62": [5.61, 2.14, 0.77], "O63": [2.95, 10.68, 4.95], "O64": [8.56, 2.8, 5.08], "O65": [6.7, 4.52, 6.45], "O66": [4.15, 0.7, 2.89], "O67": [4.6, 5.9, 4.83], "O68": [1.1, 2.42, 3.57], "O69": [1.18, 7.02, 1.69], "O70": [2.02, 4.62, 0.33], "O71": [8.42, 10.05, 3.61], "O72": [3.07, 8.68, 6.64], "O73": [6.48, 3.74, 9.33], "O74": [4.26, 8.16, 9.1], "O75": [5.04, 10.22, 7.71], "O76": [9.79, 9.53, 1.17], "O77": [8.03, 0.95, 10.65], "O78": [5.19, 0.65, 5.5], "O79": [3.66, 5.06, 2.17], "O80": [6.91, 6.78, 0.01], "O81": [4.58, 10.53, 11.15], "O82": [8.78, 3.42, 7.53], "O83": [1.17, 5.21, 3.82], "O84": [10.11, 3.74, 10.13], "O85": [3.32, 2.5, 9.88], "O86": [9.06, 6.25, 7.04], "O87": [5.36, 1.34, 9.22], "O88": [10.69, 4.52, 6.23], "O89": [0.11, 0.19, 3.27], "O90": [10.96, 1.52, 0.46], "O91": [6.58, 1.87, 3.36], "O92": [1.4, 6.61, 6.29], "O93": [8.47, 5.59, 9.7], "O94": [8.94, 0.54, 5.42], "O95": [8.76, 8.59, 6.32], "O96": [2.52, 6.86, 10.29], "O97": [2.85, 9.69, 1.76], "O98": [2.57, 1.3, 7.43], "O99": [10.47, 8.35, 3.78], "O100": [6.9, 7.16, 8.23], "O101": [4.43, 3.36, 4.22], "O102": [6.62, 4.52, 2.99], "O103": [9.51, 8.24, 9.44], "O104": [2.5, 3.84, 6.05], "O105": [8.4, 7.4, 2.43], "O106": [5.84, 8.25, 6.37], "O107": [10.1, 0.73, 8.36], "O108": [1.08, 8.97, 11.05], "O109": [10.76, 3.94, 1.51], "O110": [9.09, 5.32, 3.73], "O111": [4.79, 8.92, 4.29], "P112": [6.03, 7.65, 1.26]}}, "gap_in_hse06_ev": 5.98, "gap_in_r2scan_ev": 4.72, "levels": [{"charges": "+2/+1", "above_valence_edge_in_hse06_ev": 5.01, "below_conduction_edge_in_hse06_ev": 0.97, "above_valence_edge_in_r2scan_ev": 3.99}, {"charges": "+1/0", "above_valence_edge_in_hse06_ev": 2.69, "below_conduction_edge_in_hse06_ev": 3.29, "above_valence_edge_in_r2scan_ev": 1.9}, {"charges": "0/−1", "above_valence_edge_in_hse06_ev": 5.58, "below_conduction_edge_in_hse06_ev": 0.4, "above_valence_edge_in_r2scan_ev": 4.54}, {"charges": "+2/0", "above_valence_edge_in_hse06_ev": 3.85, "below_conduction_edge_in_hse06_ev": 2.13, "above_valence_edge_in_r2scan_ev": 2.95}], "vertical_levels": [{"from_charge": "+1", "to_charge": "+2", "above_valence_edge_in_hse06_ev": 0.96, "below_conduction_edge_in_hse06_ev": 5.02}, {"from_charge": "+1", "to_charge": "0", "above_valence_edge_in_hse06_ev": 4.97, "below_conduction_edge_in_hse06_ev": 1.01}, {"from_charge": "0", "to_charge": "+1", "above_valence_edge_in_hse06_ev": 0.85, "below_conduction_edge_in_hse06_ev": 5.13}, {"from_charge": "−1", "to_charge": "0", "above_valence_edge_in_hse06_ev": 2.44, "below_conduction_edge_in_hse06_ev": 3.54}], "u_by_charge_in_hse06_ev": {"+1": -2.32, "0": 2.88}, "states_in_hse06": [{"charge": "+2", "unpaired_electrons": 0, "lowest_of_the_charges_tried_at_fermi_levels": "below 3.85 eV", "formation_energy_in_r2scan_ev": -1.08, "correction_included_in_hse06_ev": 0.55, "bonds_of_the_added_P": "O at 1.50, O at 1.53, O at 1.57, O at 1.57 Å", "unpaired_electrons_tried_in_either_method": [0], "starts": {"HSE06": 1, "r²SCAN": 7}, "largest_force_ev_per_angstrom": 0.014, "relaxed_positions_of_atoms_that_moved_over_0.15_angstrom": {"Al8": [3.42, 5.53, 11.39], "Al22": [5.5, 7.42, 4.82], "O44": [6.03, 7.0, 2.56], "O48": [4.66, 7.77, 0.75], "O52": [6.82, 9.07, 1.29], "O96": [2.62, 6.87, 10.4]}}, {"charge": "+1", "unpaired_electrons": 1, "carriers": "on or beside the defect", "formation_energy_in_r2scan_ev": 2.91, "correction_included_in_hse06_ev": 0.14, "bonds_of_the_added_P": "O at 1.56, O at 1.57, O at 1.59 Å", "atoms_with_most_spin": [{"atom": "P112", "spin": 0.48}, {"atom": "O52", "spin": 0.23, "from_the_added_atom_angstrom": 2.2, "bonds": "Al at 1.74, Hf at 2.04 Å"}, {"atom": "O48", "spin": 0.11, "from_the_added_atom_angstrom": 1.6, "bonds": "P at 1.57, Al at 1.93, Hf at 2.25 Å"}], "other_minima": [{"uncorrected_energy_over_this_in_hse06_ev": -0.3, "unpaired_electrons": 1, "carriers": "some trapped elsewhere in the film"}], "unpaired_electrons_tried_in_either_method": [1], "starts": {"HSE06": 2, "r²SCAN": 13}, "largest_force_ev_per_angstrom": 0.018, "relaxed_positions_of_atoms_that_moved_over_0.15_angstrom": {"Al1": [8.13, 1.44, 4.07], "Al2": [1.62, 8.13, 5.31], "Al3": [7.54, 6.29, 3.24], "Al8": [3.51, 5.63, 11.37], "Al11": [7.85, 7.5, 9.87], "Al12": [8.95, 1.51, 7.13], "Al15": [3.49, 0.91, 9.2], "Al16": [7.14, 6.62, 6.91], "Al17": [1.84, 2.5, 7.06], "Al18": [4.4, 10.0, 5.92], "Al19": [3.72, 9.73, 3.42], "Al20": [8.45, 9.34, 2.26], "Al22": [5.55, 7.41, 4.89], "Al24": [7.45, 3.24, 2.34], "Al26": [9.54, 9.62, 5.15], "Hf39": [10.19, 7.94, 7.56], "O43": [1.96, -0.05, 9.49], "O44": [5.99, 7.19, 2.67], "O45": [2.44, 8.47, 3.83], "O47": [8.94, 2.28, 2.64], "O48": [4.43, 7.26, 0.75], "O49": [1.06, 3.09, 8.5], "O52": [7.02, 9.58, 1.3], "O53": [7.25, 1.46, 7.49], "O56": [0.73, 1.34, 6.26], "O61": [5.21, 2.88, 7.12], "O62": [5.47, 2.0, 0.53], "O63": [3.1, 10.74, 4.84], "O64": [7.96, 3.02, 4.94], "O65": [6.72, 4.84, 6.68], "O66": [4.24, 0.64, 2.78], "O71": [8.52, 10.17, 3.77], "O72": [2.94, 8.79, 6.62], "O74": [4.17, 8.3, 9.07], "O75": [5.34, 9.99, 7.45], "O76": [9.9, 9.67, 1.31], "O77": [8.1, 0.92, 10.52], "O78": [5.13, 0.86, 5.47], "O80": [6.89, 6.87, 0.32], "O81": [4.46, 10.56, 10.92], "O86": [8.94, 6.21, 7.17], "O87": [5.23, 1.3, 9.07], "O88": [10.57, 4.61, 6.15], "O89": [0.3, 0.2, 3.26], "O91": [6.59, 1.91, 3.15], "O93": [8.41, 5.64, 9.91], "O94": [9.03, 0.82, 5.53], "O97": [3.02, 9.55, 1.73], "O98": [2.86, 1.1, 7.5], "O99": [10.69, 8.42, 3.97], "O100": [6.77, 6.98, 8.6], "O102": [6.61, 4.73, 2.95], "O105": [8.54, 7.61, 2.6], "O106": [5.65, 7.6, 6.64], "O111": [4.93, 8.97, 4.5], "P112": [5.87, 7.71, 1.2]}}, {"charge": "0", "unpaired_electrons": 0, "carriers": "on or beside the defect", "lowest_of_the_charges_tried_at_fermi_levels": "above 3.85 eV and below 5.58 eV", "formation_energy_in_r2scan_ev": 4.82, "bonds_of_the_added_P": "O at 1.59, O at 1.64, O at 1.67 Å", "other_minima": [{"uncorrected_energy_over_this_in_hse06_ev": 0.28, "unpaired_electrons": 0}], "unpaired_electrons_tried_in_either_method": [0, 2], "starts": {"HSE06": 2, "r²SCAN": 30}, "largest_force_ev_per_angstrom": 0.034, "relaxed_positions_of_atoms_that_moved_over_0.15_angstrom": {"Al2": [1.69, 8.1, 5.34], "Al3": [7.52, 6.25, 3.19], "Al5": [1.21, 1.02, 4.57], "Al7": [5.53, 1.11, 7.24], "Al8": [3.48, 5.61, 11.4], "Al12": [8.96, 1.53, 7.11], "Al15": [3.52, 0.9, 9.15], "Al17": [1.74, 2.58, 7.05], "Al20": [8.44, 9.39, 2.21], "Al24": [7.41, 3.13, 2.3], "Al26": [9.6, 9.58, 5.11], "Hf30": [6.78, 10.91, 10.72], "O43": [2.05, -0.15, 9.42], "O44": [5.89, 6.86, 2.63], "O47": [8.91, 2.16, 2.52], "O48": [4.33, 7.19, 0.78], "O51": [6.85, 9.14, 9.73], "O52": [7.15, 10.15, 1.42], "O53": [7.24, 1.46, 7.46], "O56": [0.68, 1.36, 6.23], "O62": [5.49, 2.09, 0.58], "O63": [3.11, 10.68, 4.92], "O64": [8.27, 2.95, 4.88], "O65": [6.7, 4.68, 6.51], "O71": [8.58, 10.12, 3.77], "O76": [9.93, 9.63, 1.26], "O77": [8.18, 0.96, 10.34], "O79": [3.68, 4.93, 2.1], "O80": [6.76, 6.73, 0.19], "O81": [4.48, 10.6, 10.93], "O87": [5.25, 1.41, 9.11], "O89": [0.32, 0.18, 3.26], "O93": [8.37, 5.65, 9.84], "O94": [9.02, 0.73, 5.56], "O97": [3.01, 9.58, 1.73], "O98": [2.75, 1.22, 7.54], "O99": [10.65, 8.4, 3.95], "O105": [8.44, 7.62, 2.5], "O106": [5.77, 8.12, 6.43], "P112": [5.8, 7.65, 1.19]}}, {"charge": "−1", "unpaired_electrons": 1, "carriers": "on or beside the defect", "lowest_of_the_charges_tried_at_fermi_levels": "above 5.58 eV", "formation_energy_in_r2scan_ev": 9.36, "correction_included_in_hse06_ev": 0.1, "bonds_of_the_added_P": "O at 1.60, O at 1.61, Al at 2.58 Å", "atoms_with_most_spin": [{"atom": "P112", "spin": 0.59}], "unpaired_electrons_tried_in_either_method": [1], "starts": {"HSE06": 2, "r²SCAN": 19}, "largest_force_ev_per_angstrom": 0.021, "relaxed_positions_of_atoms_that_moved_over_0.15_angstrom": {"Al1": [8.14, 1.45, 4.08], "Al2": [1.65, 8.12, 5.27], "Al3": [7.48, 6.3, 3.16], "Al5": [1.22, 1.02, 4.54], "Al11": [7.76, 7.61, 9.99], "Al12": [8.94, 1.52, 7.14], "Al15": [3.49, 0.94, 9.2], "Al16": [7.18, 6.64, 6.89], "Al17": [1.84, 2.51, 7.05], "Al18": [4.4, 10.02, 5.91], "Al19": [3.83, 9.65, 3.33], "Al20": [8.43, 9.42, 2.23], "Al22": [5.55, 7.37, 4.9], "Al24": [7.45, 3.23, 2.31], "Al26": [9.57, 9.63, 5.14], "Hf30": [6.78, 10.93, 10.67], "Hf39": [10.14, 7.95, 7.6], "Hf41": [0.52, 6.84, 10.71], "O43": [1.94, -0.01, 9.47], "O44": [5.79, 7.03, 2.94], "O45": [2.48, 8.44, 3.77], "O46": [3.78, 5.48, 7.72], "O47": [8.96, 2.29, 2.65], "O48": [4.26, 7.36, 0.89], "O49": [1.08, 3.09, 8.49], "O51": [6.82, 9.2, 9.66], "O52": [7.12, 10.03, 1.34], "O53": [7.25, 1.47, 7.52], "O56": [0.76, 1.34, 6.22], "O61": [5.25, 2.89, 7.1], "O62": [5.46, 2.06, 0.52], "O63": [3.12, 10.7, 4.78], "O64": [7.98, 3.03, 4.94], "O65": [6.74, 4.85, 6.7], "O66": [4.26, 0.66, 2.78], "O71": [8.55, 10.19, 3.78], "O72": [2.95, 8.8, 6.61], "O74": [4.17, 8.31, 9.05], "O75": [5.38, 9.99, 7.42], "O76": [9.91, 9.7, 1.29], "O77": [8.17, 1.0, 10.39], "O78": [5.12, 0.9, 5.47], "O80": [7.05, 6.65, 0.21], "O81": [4.45, 10.58, 10.89], "O87": [5.21, 1.36, 9.04], "O88": [10.57, 4.61, 6.1], "O89": [0.27, 0.19, 3.29], "O91": [6.6, 1.92, 3.17], "O93": [8.58, 5.42, 9.73], "O94": [9.03, 0.83, 5.55], "O95": [8.76, 8.7, 6.43], "O98": [2.88, 1.1, 7.48], "O99": [10.69, 8.42, 3.96], "O100": [6.93, 7.1, 8.55], "O102": [6.6, 4.7, 2.93], "O103": [9.49, 8.23, 9.61], "O105": [8.46, 7.67, 2.58], "O106": [5.62, 7.53, 6.66], "O109": [10.85, 3.84, 1.42], "O110": [9.05, 5.38, 3.58], "O111": [4.97, 8.97, 4.58], "P112": [5.3, 8.12, 1.85]}}]}